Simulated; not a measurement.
{"title": "On α-cristobalite SiO₂(101) with 4.9 F per nm², one Si atom takes 1 OH in exchange for the surface's halide", "sort": "ligand exchange", "process": "A model of a step in thermal atomic layer etching. Materials and reagents are varied systematically, so this pair needn't be a known or workable etch.", "surface": "α-cristobalite SiO₂(101) with 4.9 F per nm². The reacting atom is one of the top Si atoms, chosen for its bonds to F. It starts with 3 O and 1 F as neighbours, of which 1 F is terminal.", "notation": "Each energy is that of its equation's right side less the left, so it's negative where energy is released. What isn't in square brackets is a gas.", "series": [{"series": "On fluorides and fluorinated surfaces, a metal atom takes 1 OH in exchange for the surface's halide", "what_changes": "the surface", "here": "α-cristobalite SiO₂(101) with 4.9 F per nm²"}, {"series": "On α-cristobalite SiO₂(101) with 4.9 F per nm², one Si atom takes 1 of an anionic ligand in exchange for the surface's halide", "what_changes": "the ligand", "here": "OH"}], "method": {"slab": "The slab was cut from the bulk crystal, with two sheets of tetrahedra. Its lowest layers are held at the bulk's places, and their cut bonds are capped with H. Its top was annealed with the learned potential PET-MAD-S 1.6, and r²SCAN+rVV10 then chose among several forms. For this record DFT relaxed all but the 40 held atoms of the slab's 104 (Si₃₂H₈O₅₆F₈), in a periodic cell of 12.86 by 12.86 Å at 99° (1.63 nm²) that is 27.5 Å high.", "dft": "Plane-wave PAW DFT in our DFT code, with a cutoff of 570 eV (around which the plane waves fade out), the Γ point alone, Gaussian smearing of 0.02 eV and a dipole correction. Each gas is one molecule in a box, at the same cutoff. Structures were converged on r²SCAN+rVV10's own forces, to 0.03 eV/Å unless a doubt says otherwise, by our optimiser, in which a learned potential only chooses the next point. Each energy is then a single point with a search for lower electronic states, magnetic ones included. The values in HSE06-D3(BJ), rev-vdW-DF2, RPBE and ωB97M-V are such single points on r²SCAN+rVV10's structures, and not those methods' own minima or saddles. RPBE has no dispersion term, so can put a state that dispersion binds, as it does a large adsorbed molecule, far too high.", "search": "Each changed surface was searched with the potential PET-MAD-S 1.6, learned from r²SCAN without spin, with D3(BJ) added, in 144 relaxations from random starts, short hot dynamics, ligands placed anew and hops of anions. Only forms in which every ligand is whole and bonded to the reacting atom, and no other metal atom has moved by over 1.6 Å, were counted. Molecules' shapes and spins were searched with the learned potential OrbMol-v2. DFT relaxed the lowest one or few of each, and its own lowest is given. A lower form may exist."}, "known_errors": ["This sort missed our check against the temperatures at which chlorosilanes and TiCl₄ begin to etch fluoride powders, which tests only an order. Over 17 cases, the energy of an atom's whole removal from one flat face in r²SCAN+rVV10 put 28 of 38 like pairs (74%) in the measured order, where the mark was 75% and chance gives 50%. Those cases rest on seven slabs, and no other ligand or sort of surface was tested.", "A search with twice the effort and another seed led DFT to a form of one of the changed surfaces over 0.1 eV lower in 11 of 46 repeated cases (by up to 1.33 eV). Those repeats were made without any deeper search. On halides, slabs with 1.5 to 2.1 times the atoms changed 12 cases' energies by 0.076 eV on average (2.1% of their mean size), and by at most 0.22. VASP, on the same structures and where it found the same total moments, changed 26 cases' energies by 0.035 eV on average (1.3% of their mean size), and by at most 0.18. A finer k-mesh changed 24 cases' energies by 0.007 eV on average (0.2% of their mean size), and by at most 0.08.", "With two or more ligands on the atom, one search alone can miss a far lower form. ", "Molecules and crystals passed our check of the changes between like cases, against measured or tabulated enthalpies, which include the vibrations that these energies lack. r²SCAN+rVV10's mean errors, with their shares of the enthalpies' mean size, were 0.17 eV (5%) for 19 sublimations of halides, 0.10 eV (9%) for 13 gaseous dimers and adducts, 0.31 eV (33%) for 9 gas reactions that each exchange two to four F for Cl (half of it from InF₃ alone) and 0.33 eV (35%) for 4 reactions that form gaseous acetylacetonates. In the first two groups its values mostly lie above the enthalpies. On r²SCAN+rVV10's structures the four shares were 4, 8, 50 and 52% in HSE06-D3(BJ); 11, 10, 39 and 46% in rev-vdW-DF2; 43, 42, 41 and 53% in RPBE; 4, 5, 35 and 24% in ωB97M-V.", "Energies are electronic ones, extrapolated to no smearing, with no zero-point, thermal or entropy terms and no spin–orbit coupling. They hold for this slab and coverage, and the slab's size wasn't varied for this case.", "These are differences between minima. No barrier was calculated, nor any decomposition of the ligands, and each gas is the one written molecule, though some would condense or form larger ones."], "values": [{"quantity": "energy to take up the last ligand from its acid", "definition": "[the starting surface] + H₂O → [the surface with 1 OH on its Si atom and 1 F fewer] + HF", "eV": {"r²SCAN+rVV10": 0.36, "HSE06-D3(BJ)": 0.31, "rev-vdW-DF2": 0.32, "RPBE": 0.38, "ωB97M-V": 0.33}, "agreement": "The 4 methods with dispersion agree on the sign, and span 0.05 eV, or 14% of r²SCAN+rVV10's value. RPBE, without dispersion, has the same sign as r²SCAN+rVV10."}], "states": {"about": "All of these are r²SCAN+rVV10's, unless a key names another method. An atom's number is its place in the cell, and a bonded neighbour is any atom within about 1.3 times the sum of the covalent radii. A slab's gap and edges are those of the whole thin slab at its k-points, surface states and underside included, so they aren't the material's own. The dipole is the whole cell's, and is positive where its positive end is on top. Numbers differ from state to state. Positions are those of the reacting atom, its ligands and their bonded neighbours, or of the atoms around a vacancy, with the vacuum along +z.", "each": [{"state": "the starting surface", "formula": "Si₃₂H₈O₅₆F₈", "bonded_neighbours_Å": {"Si82": "F102 1.57, O86 1.61, O80 1.61, O58 1.62"}, "bonds_that_tie_it_to_the_surface_Å": {"Si82": [1.61, 1.61, 1.62]}, "bader_charges_e": {"Si82": 3.37}, "gap_eV": {"r²SCAN+rVV10": 7.07, "HSE06-D3(BJ)": 8.23}, "band_edges_from_the_vacuum_eV": {"r²SCAN+rVV10": {"highest_filled": -9.39, "lowest_empty": -2.32}, "HSE06-D3(BJ)": {"highest_filled": -10.29, "lowest_empty": -2.06}}, "dipole_e_Å": -1.07, "positions_Å": "O58 3.66 1.54 11.73; O80 2.19 3.58 12.39; Si82 3.50 2.74 12.79; O86 4.80 3.69 12.83; F102 3.30 2.15 14.23"}, {"state": "the surface with 1 OH on its Si atom and 1 F fewer", "formula": "Si₃₂H₉O₅₇F₇", "bonded_neighbours_Å": {"Si82": "O104 1.61, O86 1.61, O80 1.62, O58 1.63"}, "bonds_that_tie_it_to_the_surface_Å": {"Si82": [1.61, 1.62, 1.63]}, "ligands'_bonds_to_metal_atoms_Å": ["OH: O104–Si82 1.61"], "rise_from_its_starting_place_Å": 0.04, "bader_charges_e": {"Si82": 3.36, "O104": -1.44, "sum over the ligands": -0.81}, "gap_eV": {"r²SCAN+rVV10": 6.83, "HSE06-D3(BJ)": 8.02}, "band_edges_from_the_vacuum_eV": {"r²SCAN+rVV10": {"highest_filled": -9.0, "lowest_empty": -2.17}, "HSE06-D3(BJ)": {"highest_filled": -9.95, "lowest_empty": -1.93}}, "dipole_e_Å": -0.91, "positions_Å": "O58 3.65 1.56 11.72; O80 2.17 3.57 12.40; Si82 3.48 2.73 12.84; O86 4.78 3.68 12.84; O104 3.34 2.15 14.33; H105 2.52 1.75 14.63"}, {"state": "H₂O", "formula": "H₂O", "bonded_neighbours_Å": {"H1": "O2 0.96"}, "bader_charges_e": {"H1": 0.57, "O2": -1.14}}, {"state": "HF", "formula": "HF", "bonded_neighbours_Å": {"H1": "F2 0.92"}, "bader_charges_e": {"H1": 0.72, "F2": -0.72}}]}, "run_times": ["r²SCAN+rVV10 relaxation in our DFT code, with the learned potential PET-MAD choosing the steps, 2 runs (104 to 105 atoms): 38 to 39 s each on 16 vCPUs (AMD EPYC).", "r²SCAN+rVV10 single point in our DFT code, with a search for lower electronic states, 2 runs (104 to 105 atoms): 71 to 94 s each on 16 vCPUs (AMD EPYC, AMD EPYC 9755).", "search for low forms with the learned potential PET-MAD and D3(BJ) (104 atoms): 2,280 s on 32 vCPUs (AMD EPYC).", "rev-vdW-DF2 single point in our DFT code, with a search for lower electronic states, 2 runs (104 to 105 atoms): 32 to 55 s each on 16 vCPUs (AMD EPYC).", "RPBE single point in our DFT code, with a search for lower electronic states, 2 runs (104 to 105 atoms): 24 to 152 s each on 16 vCPUs (AMD EPYC, Intel Xeon).", "HSE06-D3(BJ) single point in our DFT code, with a search for lower electronic states (104 atoms): 127 s on 16 vCPUs (AMD EPYC).", "ωB97M-V single point in our DFT code, with a search for lower electronic states (104 atoms): 360 s on 16 vCPUs (AMD EPYC).", "search for low forms with the learned potential PET-MAD and D3(BJ) (105 atoms): 961 s on 16 vCPUs (AMD EPYC).", "HSE06-D3(BJ) single point in our DFT code, with a search for lower electronic states (105 atoms): 14 s on one H100.", "ωB97M-V single point in our DFT code, with a search for lower electronic states (105 atoms): 27 s on one H100.", "search for a molecule's low forms with the learned potential OrbMol-v2, 2 runs (2 to 3 atoms): 8 to 16 s each on 8 vCPUs (AMD EPYC).", "r²SCAN+rVV10 relaxation of a molecule in our DFT code, with the learned potential OrbMol-v2 choosing the steps, 2 runs (2 to 3 atoms): 12 to 14 s each on 16 vCPUs (AMD EPYC).", "r²SCAN+rVV10 single point of a molecule in our DFT code, with a search for lower electronic states, 2 runs (2 to 3 atoms): 32 s each on 8 vCPUs (AMD EPYC).", "rev-vdW-DF2 single point of a molecule in our DFT code, with a search for lower electronic states, 2 runs (2 to 3 atoms): 18 s each on 8 vCPUs (AMD EPYC).", "RPBE single point of a molecule in our DFT code, with a search for lower electronic states, 2 runs (2 to 3 atoms): 9 to 11 s each on 8 vCPUs (AMD EPYC).", "HSE06-D3(BJ) single point of a molecule in our DFT code, with a search for lower electronic states, 2 runs (2 to 3 atoms): 19 to 20 s each on 8 vCPUs (AMD EPYC).", "ωB97M-V single point of a molecule in our DFT code, with a search for lower electronic states, 2 runs (2 to 3 atoms): 66 s each on 8 vCPUs (AMD EPYC)."]}